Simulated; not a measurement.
{"formula": "Ba2ScTaO6", "space_group": "Fm-3m", "property": "point defect", "of": {"defect": "La on Ba's site"}, "method": {"name": "r²SCAN supercell at one k-point, searched from several starting structures in PBEsol, relaxed in VASP, given its energies by single points in our DFT code, corrected for its size, and set against HSE06's band edges", "program": "VASP 6.6.1 for the supercells' structures, with our DFT code for their energies, our DFT code for the band edges and the permittivity, and pydefect 0.10.1 for the correction", "known_error": "Twenty donors' levels were 0.15 eV from measured ones on average, but the seven deeper than 0.1 eV were 0.4 off and the worst 1.4; formation energies were 0.5 eV off for Schottky and Frenkel pairs, nearly all in halides, and a like calculation of neutral oxygen vacancies was 0.8 eV off. All those tests but the oxygen vacancies' had VASP's energies for the supercells, and not our DFT code's. The cells weren't relaxed again in our DFT code, which would usually change the energies only slightly."}, "notes": ["Charges from +1 to −1 were calculated, in a supercell of 60 atoms whose images lie 10.1 Å apart. There, at one mean-value k-point, away from Γ, VASP relaxed nine defect structures with PBEsol, and then, with r²SCAN, the best at each charge that the defect held. A relaxation stops, often at its first step in the second functional, once it is predicted to gain under 4 meV more in the first or 8 meV in the second, and that gain is counted. One that runs out of steps may have up to 50 meV left. The size correction (after Kumagai and Oba) uses a static permittivity of 38.", "Only the nearest neighbours are listed, so longer bonds may be left out. In such a compound of Ta, HSE06's gap may be too wide as well as too narrow, and the levels' depths err with it. The edges' error also passes into the formation energies of charged states, and of those with a shallow or localised carrier.", "The remaining notes are on the crystal's structure and ground state.", "In a wide-gap oxide of Ti, V, Nb, Ta, Mo or W, the gap in r²SCAN is typically 0 to 15% below the measured edge of absorption, by our tests."], "caution": "Some of these results are doubtful; see the notes after them.", "structure": {"cell": {"a": 8.237}, "sites": [["Ba", "8c", 0.25, 0.25, 0.25], ["Sc", "4a", 0, 0, 0], ["Ta", "4b", 0.5, 0.5, 0.5], ["O", "24e", 0.2574, 0, 0]], "relaxed_in": "r²SCAN", "starting_structure": "a calculated one from the Materials Project"}, "values": {"host_band_gap_eV": 4.66, "stable_charges": [1, 0], "further_charges_may_be_stable": true, "transition_levels": [{"charges": "+1/0", "above_valence_band_eV": null, "below_conduction_band_eV": null}], "formation_energy_with_fermi_level_at_valence_band_top_eV": {"+1": -3.62, "0": null}, "formation_energy_with_fermi_level_in_mid_gap_eV": -1.29, "growth_for_these_energies": {"favours_the_defect": "most", "chemical_potentials_from_elements_at_0_K_eV": {"La": -2.46, "Ba": -2.14}, "in_equilibrium_with": ["elemental Ta", "solid LaScO₃ from the Materials Project", "solid La₃TaO₇ from the Materials Project", "solid La₂ScTaO₇ (structure by analogy)"]}, "unpaired_electrons": {"+1": 0, "0": 1}}, "ground_state": {"method": "r²SCAN", "program": "our DFT code", "energy_above_hull_meV_per_atom": 0, "magnetic_order": "none"}, "notes_on_the_results": {"notes": ["Aligned by the mean electrostatic potential, HSE06's valence-band top lies 0.72 eV below r²SCAN's, and its conduction-band bottom 0.35 eV above r²SCAN's, whose gap is 3.59 eV with the supercell's settings. These values leave out spin–orbit coupling, which narrows the ground state's gap by 0.07 eV. Unless it is said below, a deep level stays put while those edges move, so its depth changes by that edge's shift.", "The formation energies and levels are from single points in our DFT code with r²SCAN, at the same k-point, on the structures that VASP relaxed: the perfect cell's and the defect's at a charge of +1, and also as the trapped electron distorts it. The elements' energies are our DFT code's too, as the chemical potentials are. The structures, the spins, the orbitals that decide which states count and the relaxation that follows a capture are VASP's. So are r²SCAN's own gap and band edges above.", "It isn't known whether the defect can turn negative.", "At a charge of +1, it has 12 O at 2.76 to 2.87 Å, where Ba had 12 O at 2.91 Å. At a charge of 0 the defect has the localised electron. 84% of its orbital is on one La. The La's 12 bonds to O, of 2.76 to 2.87 Å, lengthen by between 0.01 and 0.13 Å.", "The following capture's numbers are only for information, and aren't settled, since the energy of one of its two charges isn't. At a charge of 0 the defect can capture a hole from the valence-band top, which frees 4.35 eV. The atoms then move, by 1.3 amu^½ Å in mass-weighted distance, and give 0.74 eV to phonons, so the emission peaks at 3.61 eV. Of that relaxation, 0.41 eV is the correction for the cell's size, mostly for the ions' polarisation beyond it. The motion and its forces are only those within the cell. By the forces that set off that motion, the phonons' mean energy is 57 meV, and so the Huang–Rhys factor is 13. That makes the band 0.48 eV wide at half its height in the cold, and 0.54 eV at 300 K. The two states' parabolas cross 4.4 eV up, which is the classical barrier to capture without light. Any error in HSE06's gap passes into these energies.", "Where La has a partly filled d or f shell, its levels are less sure, since r²SCAN misplaces such a shell. At a charge of −1 the extra electrons spread widely from each of the search's usual starting structures that settled in PBEsol, whose conduction band lies too low. So three distorted starting structures were relaxed again at a k-point where that band lies 0.13 eV higher. None gave a settled structure with those electrons localised in the gap. A DX centre isn't ruled out.", "At a charge of 0 the electron settles on La, whose empty 4f levels r²SCAN puts too low, so that charge's energy and levels aren't settled.", "These numbers aren't settled, and are only for information. With the Fermi level at the valence-band top, the formation energy came out at 0.73 eV at a charge of 0. A localised carrier's energy is from an orbital of the distorted cell without it, and moves with its band edge from r²SCAN to HSE06. Counted from the valence-band top, the runs put the level (+1/0) at 4.35 eV.", "O₂ is taken as no richer than at 1000 K and 1 bar, and all else is at 0 K. With the Fermi level less than 3.62 eV above the valence-band top its energy is below zero, so it would form until it had pushed the Fermi level back.", "Since r²SCAN puts La's 4f levels too low, the charge of 0 may not be stable at all."]}, "run_times": {"this_property": ["Our DFT code, HSE06 single point (10 atoms, 4×4×4 k-mesh): 11 s on 16 vCPUs (AMD EPYC).", "Our DFT code, r²SCAN single point with band energies (10 atoms, 5×5×5 k-mesh, bands at 4 k-points): 7 s on 4 vCPUs (AMD EPYC).", "Our DFT code, r²SCAN DFPT Γ-point phonons, permittivity and Born charges with their ground state (10 atoms, 4×4×4 k-mesh, further k-points of its own for the field's response): 33 s on 4 vCPUs (AMD EPYC).", "pydefect, finite-size charge corrections, 14 runs: 2 to 4 s each on 4 vCPUs, summing to 45 s.", "Our DFT code, r²SCAN single point, 3 runs (60 atoms, 1 k-point): from 6 s to 74 s (charged cell) on 4 vCPUs (Intel Xeon), summing to 1.7 min.", "Our DFT code, r²SCAN single point with band energies (10 atoms, 5×5×5 k-mesh, bands at 16 k-points): 7 s on 4 vCPUs (Intel Xeon).", "Its runs, timed or not, include those on the perfect crystal, and any on an element, but not those behind its hull of competing phases."]}}